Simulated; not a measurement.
{"formula": "TlPbCeCl6", "space_group": "P-31c", "property": "effective masses", "method": {"name": "r²SCAN+U without spin–orbit coupling or phonons, as the bare bands' conductivity masses, averaged over each edge's carriers at 300 K", "program": "The DFT code and BoltzTraP2 26.3.1"}, "notes": ["A carrier's mass is the harmonic mean over directions.", "The distance to the next band is the least at one k-point, among the states within 0.1 eV of the edge.", "A density-of-states mass is that of one band with both spins which would hold as many carriers.", "Spin–orbit coupling on its heavy atoms can change the masses markedly.", "The moments are held in their order, which a real crystal may have lost at 300 K. Another order, even of nearly the same energy, can halve or double a heavy mass.", "Values are capped at 50 mₑ. A heavier mass is only rough, and the interpolation's noise can make it far too light.", "These masses can depend strongly on the U, and with the same U two codes differed by a quarter in one of our tests. Real carriers in such a crystal may hop as small polarons, which are left out.", "The remaining notes are on the crystal's structure and ground state.", "In our tests on UO₂, CeO₂ and CeF₃, the gap in r²SCAN+U was about 1 to 3 eV too narrow (against the measured gaps in Chen and Kaltsoyannis, J. Phys. Chem. C 126, 11426, 2022; Lukens et al., Chemical Science, 2023; and Itoh et al., Journal of Luminescence, 2009).", "r²SCAN+U can choose the wrong magnetic order, or give one to a crystal that really has none."], "caution": "Some of these results are doubtful; see the notes after them.", "values": {"electron_mass_mₑ": "over 50", "electron_masses_by_direction_mₑ": {"in the ab plane": "over 50", "along c": "over 50"}, "electron_density_of_states_mass_mₑ": 34, "effective_density_of_conduction_states_at_300_K_per_cm3": 4.9e+21, "conduction_bottom_at": "M", "distance_to_the_next_conduction_band_of_its_spin_eV": 0.0, "distance_to_the_conduction_bottom_of_the_other_spin_eV": 0.82, "hole_mass_mₑ": "over 50", "hole_masses_by_direction_mₑ": {"in the ab plane": "over 50", "along c": "over 50"}, "hole_density_of_states_mass_mₑ": 24, "effective_density_of_valence_states_at_300_K_per_cm3": 3e+21, "valence_top_at": "Γ", "distance_to_the_next_valence_band_of_its_spin_eV": 0.0, "distance_to_the_valence_top_of_the_other_spin_eV": 1.21}, "structure": {"cell": {"a": 7.462, "c": 13.143}, "sites": [["Tl", "2b", 0, 0, 0], ["Pb", "2c", "1/3", "2/3", 0.25], ["Ce", "2d", "2/3", "1/3", 0.25], ["Cl", "12i", 0.0125, 0.3707, 0.6324]], "relaxed_in": "r²SCAN+U (U = 1 eV on Ce)", "starting_structure": "a calculated one from the Alexandria database"}, "ground_state": {"method": "r²SCAN+U", "program": "dft", "energy_above_hull_meV_per_atom": 51, "magnetic_order": "ferromagnetic", "kind_of_order_is_decided_in_this_method": false}, "notes_on_the_results": {"notes": ["Electrons, whose edge lies at M: 860 mₑ in the ab plane and 510 along c, with a harmonic mean of 700. Their density-of-states mass, that of one band with both spins which would hold as many carriers as all their valleys do, is 33.6 mₑ. At the edge's own wavevector, the next band of its spin lies 0.01 eV higher. Among the states within 0.1 eV of the edge, that vertical distance falls to zero. The other spin's edge lies about 0.82 eV higher.", "The valence band comes within 0.02 eV of its top at M too.", "Holes, whose edge lies at Γ: 87000 mₑ in the ab plane and 46000 along c, with a harmonic mean of 67000. Their band comes within 0.02 eV of that edge at M, where the gap counts as direct. Their density-of-states mass, that of one band with both spins which would hold as many carriers as all their valleys do, is 24.4 mₑ. Two bands of one spin meet at the edge, to within 5 meV. The other spin's edge lies about 1.21 eV lower.", "The gap of these bands, 2.17 eV, is well under HSE06's, 4.83, so their edges may be other states than the real ones, or have other shapes.", "The conduction band may be cerium's 4f, which r²SCAN misplaces.", "The interpolation failed our checks on a uniform k-mesh of 144 points, so these masses are from one of 2,025, with any finer points near the band edges.", "The remaining notes are on the crystal's structure and ground state.", "The magnetic order is undecided, since the lowest states are too close to rank with confidence. The spins lie 7.5 Å or more apart and hardly couple, so they would be paramagnetic at all but the lowest temperatures."], "on_the_method": {"known_error": "We have no test on magnets or on bands as narrow as its electrons' and holes', whose masses depend strongly on the functional and the U, and whose real carriers often hop as small polarons."}}, "run_times": {"this_property": ["r²SCAN+U single point with band energies, 17 runs (18 atoms, 75 k-points, spin-polarised): from 42 s (bands at 40 k-points) to 6.4 min (bands at 320 k-points) on 16 vCPUs (Intel Xeon), summing to 49 min.", "BoltzTraP2, band interpolation and Boltzmann transport, 4 runs (18 atoms, 8 bands): from 4 s (290 irreducible k-points) to 6 s (94 irreducible k-points) on 4 vCPUs (Intel Xeon), summing to 21 s.", "Together these used 13 vCPU-hours."]}}